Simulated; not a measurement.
{"formula": "Pb2Cm2O7", "space_group": "Fd-3m", "property": "relaxed structure and formation energy", "method": {"name": "r²SCAN", "program": "dft", "known_error": "On compounds of Pa to Cm in our tests, with or without rVV10, it missed over 50 measured formation enthalpies by 0.07 to 0.08 eV per atom and 147 volumes by 2.2% on average."}, "notes": ["DFT took every step of the relaxation. No distortion of lower symmetry was looked for, except any that an order of spins or orbitals brings, so the crystal may be unstable against one.", "The values with spin–orbit coupling rest on a further run, with no atom moved and the spins started along c. All the others leave it out. With Pa to Cm we haven't tested the coupling's effect on the formation energy against measurement, and it can differ much between functionals and between programs.", "The hull is built from a list of measured and predicted phases of these elements, in the same method. Most of those were relaxed by a learned potential and then loosely by DFT, which in a few left the potential's cell as it was.", "In our tests the cohesive energies of Th to Cm missed by up to 1 eV per atom.", "Without spin–orbit coupling, which lowers free atoms of Tl, Pb, Bi and Po, the cohesive energy is too high.", "The density takes Cm's mass number as 247.", "A label such as O1 counts that element's sites, in the structure's order.", "The formation energy is relative to fcc Pb, antiferromagnetic distorted double hcp Cm and O₂ molecules.", "Our list of phases has no other structure of this formula, so none was compared.", "Nearly all the compounds of Cm from which the hull is built are copies of like elements' compounds, so a missing competing phase is likelier than usual.", "Curium has no stable isotope, so this crystal is radioactive.", "Its two gaps alone don't show whether spin–orbit coupling has inverted the bands.", "With spin–orbit coupling a gap in r²SCAN is usually too narrow, unless the bands are inverted, so it needn't be nearer the real one than the gap without.", "r²SCAN can choose the wrong magnetic order, or give one to a crystal that really has none."], "structure": {"origin_choice": 2, "cell": {"a": 10.855}, "sites": [["Pb", "16c", 0, 0, 0], ["Cm", "16d", 0.5, 0.5, 0.5], ["O", "8b", 0.375, 0.375, 0.375], ["O", "48f", 0.3431, 0.125, 0.125]], "relaxed_in": "r²SCAN", "before_relaxation": {"source": "a guess, made by putting other elements into another crystal's structure, with its cell estimated from like compounds, by learned potentials and a fit to DFT's volumes", "space_group": "Fd-3m", "origin_choice": 2, "cell": {"a": 10.83}, "sites": [["Pb", "16c", 0, 0, 0], ["Cm", "16d", 0.5, 0.5, 0.5], ["O", "8b", 0.375, 0.375, 0.375], ["O", "48f", 0.346, 0.125, 0.125]]}}, "values": {"formation_energy_eV_per_atom": -2.202, "energy_above_hull_meV_per_atom": 0, "cohesive_energy_eV_per_atom": 5.21, "band_gap_eV": 0.51, "gap_is_direct": false, "least_direct_gap_eV": 0.7, "density_g_per_cm3": 10.6, "volume_Å3_per_atom": 14.53, "magnetic_order": "antiferromagnetic", "kind_of_order_is_decided_in_this_method": true, "net_moment_μB_per_formula_unit": 0.0, "formation_energy_with_spin_orbit_eV_per_atom": -2.141, "band_gap_with_spin_orbit_eV": 0.2, "dimensions_of_bonding": 3, "is_polar": false, "nearest_neighbours_Å": {"Pb–O": 2.17, "Cm–O": 2.35}, "neighbours": {"Pb": "6 O at 2.17 Å [PbO₆ octahedron, angles 79 to 101°]", "Cm": "8 O (2 at 2.35 and 6 at 2.57 Å) [distorted CmO₈ cube]", "O1": "4 Cm at 2.35 Å", "O2": "2 Pb at 2.17 Å (124° apart) and 2 Cm at 2.57 Å"}, "shortest_distances_of_other_pairs_Å": {"Pb–Pb": 3.84, "Pb–Cm": 3.84, "Cm–Cm": 3.84}, "lowest_mixture_of_other_formulas": [{"formula": "Cm11O20", "space_group": "P-1", "share_of_atoms": 0.512, "formation_energy_eV_per_atom": -3.207, "structure_is_by_analogy": true}, {"formula": "PbO2", "space_group": "P4_2/mnm", "share_of_atoms": 0.285, "formation_energy_eV_per_atom": -0.964, "structure_is_from": "the Materials Project"}, {"formula": "Pb3O4", "space_group": "P4_2/mbc", "share_of_atoms": 0.203, "formation_energy_eV_per_atom": -1.166, "structure_is_from": "the Materials Project"}], "energy_above_that_mixture_meV_per_atom": -48}, "notes_on_the_results": {"notes": ["Through its 6 O, Pb shares edges with 6 Cm, and corners with 6 Pb (Pb–O–Pb 124°). Through its 8 O, Cm shares edges with 6 Pb and 6 Cm.", "The relaxed crystal is itself among the listed phases, one built by analogy with a form of Pb₂Tb₂O₇.", "The band gap is indirect, from a point near k = (0.59, 0.59, 0) to Γ. The least direct gap lies at Γ. Here k is in the reciprocal axes of the conventional cell.", "At its size, the gap in r²SCAN is typically 20 to 40% too narrow, by our tests, and can be under half the real one."]}, "run_times": {"relaxation_and_ground_state": ["r²SCAN single point, 5 runs (22 atoms, spin-polarised): from 31 s (3×3×3 k-mesh) to 70 s (5×5×5 k-mesh) on 4 vCPUs (Intel Xeon), summing to 4.6 min.", "r²SCAN single point, 4 runs (spin-polarised): from 20 s (22 atoms, 4×4×4 k-mesh, light settings) to 69 s (44 atoms, 32 k-points, light settings) on 16 vCPUs (Intel Xeon), summing to 3.1 min.", "r²SCAN relaxation (22 atoms, 5×5×5 k-mesh, spin-polarised, 5 steps): 68 s on 16 vCPUs (Intel Xeon).", "r²SCAN single point with band energies, 3 runs (22 atoms, spin-polarised): from 35 s (4×4×4 k-mesh, bands at 14 k-points) to 55 s (5×5×5 k-mesh, bands at 30 k-points) on 16 vCPUs (Intel Xeon), summing to 2.4 min.", "r²SCAN+SOC single point with band energies, 2 runs (22 atoms, 4×4×4 k-mesh): 6.2 min (bands at 14 k-points) and 15 min (with a search for the band edges over many further k-points) on 16 vCPUs (Intel Xeon).", "Together these used 7.6 vCPU-hours."]}}